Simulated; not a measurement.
{"formula": "K2TaCl6", "space_group": "Fm-3m", "property": "infrared spectrum", "method": {"name": "PBEsol+U (U = 2.5 eV on Ta), from the harmonic vibrations at Γ and the Born charges", "program": "dft", "known_error": "In our tests of r²SCAN on 200 measured infrared and Raman lines of 41 crystals, half of the frequencies were within 1.6% and nine in ten within 7%, soft ones worst, but no intensity was compared with a measurement; none of those tests was on a magnet or was in PBEsol+U."}, "notes": ["By symmetry, the optical modes are A1g + Eg + 2T2g, seen in Raman spectra alone; 3T1u, seen in infrared spectra alone; and T1g + T2u, seen in neither.", "Only a few kinds of bond are examined in naming a mode's motion, so it may also stretch others.", "The magnetic order has less symmetry than the atoms, and the modes are averaged over its domains, so any splitting that it causes is left out.", "The lines are at their harmonic, transverse frequencies, and a negative one is imaginary. Stability away from Γ wasn't calculated. Intensities are areas, averaged over directions and for a mole of the formula as it's written. A relative one has the largest as 100, and is null where symmetry forbids the line. Only the main shares of the kinetic energy are given.", "The values leave out spin–orbit coupling.", "The remaining notes are on the crystal's structure and ground state.", "A real form can lie above another if it is made at high pressure or temperature. DFT can also misrank two forms, as r²SCAN puts rutile above anatase, and hcp Co above bcc.", "Without a U, the gap in r²SCAN+rVV10 of a compound with moments on an open d shell can be several times too narrow.", "The magnetic orders were compared without spin–orbit coupling, which is strong on Ta, and can change which is lowest.", "r²SCAN+rVV10 can choose the wrong magnetic order, or give one to a crystal that really has none."], "caution": "Some of these results are doubtful; see the notes after them.", "values": {"infrared_active_lines": 3, "strongest_line_cm-1": null, "as_calculated_for_the_unstable_structure": {"strongest_line_cm-1": 300, "its_intensity_km_per_mol": 719, "total_intensity_km_per_mol": 1207, "highest_polar_longitudinal_frequency_cm-1": 327, "lines": [{"frequency_cm-1": -39, "symmetry": "T1g", "relative_intensity": null, "raman_active": false, "kinetic_energy": "Cl 100%", "motion": "turns TaCl₆ groups"}, {"frequency_cm-1": 47, "symmetry": "T1u", "relative_intensity": 40, "raman_active": false, "kinetic_energy": "K 83%"}, {"frequency_cm-1": 54, "symmetry": "T2g", "relative_intensity": null, "raman_active": true, "kinetic_energy": "K 100%"}, {"frequency_cm-1": 91, "symmetry": "T2u", "relative_intensity": null, "raman_active": false, "kinetic_energy": "Cl 100%", "motion": "bends TaCl₆ groups"}, {"frequency_cm-1": 140, "symmetry": "T1u", "relative_intensity": 28, "raman_active": false, "kinetic_energy": "Cl 67%, Ta 33%", "motion": "bends TaCl₆ groups"}, {"frequency_cm-1": 154, "symmetry": "T2g", "relative_intensity": null, "raman_active": true, "kinetic_energy": "Cl 100%", "motion": "bends TaCl₆ groups"}, {"frequency_cm-1": 234, "symmetry": "Eg", "relative_intensity": null, "raman_active": true, "kinetic_energy": "Cl 100%", "motion": "stretches Ta–Cl antisymmetrically"}, {"frequency_cm-1": 300, "symmetry": "T1u", "relative_intensity": 100, "raman_active": false, "kinetic_energy": "Cl 79%, Ta 21%", "motion": "stretches Ta–Cl antisymmetrically"}, {"frequency_cm-1": 340, "symmetry": "A1g", "relative_intensity": null, "raman_active": true, "kinetic_energy": "Cl 100%", "motion": "stretches Ta–Cl symmetrically"}]}}, "structure": {"cell": {"a": 9.799}, "sites": [["K", "8c", 0.25, 0.25, 0.25], ["Ta", "4a", 0, 0, 0], ["Cl", "24e", 0.2454, 0, 0]], "relaxed_in": "r²SCAN+rVV10", "starting_structure": "a measured one from the Crystallography Open Database"}, "ground_state": {"method": "r²SCAN+rVV10", "program": "dft", "energy_above_hull_meV_per_atom": 7, "magnetic_order": "ferromagnetic"}, "notes_on_the_results": {"notes": ["In r²SCAN+rVV10 the gap is under 0.3 eV, so the crystal was relaxed again in PBEsol+U, with a U of 2.5 eV on Ta. These results are for that crystal, and the structure that is given is the one from which it began. The new cell is 2.9% larger, and its gap on the k-mesh is 0.95 eV.", "No line or strength counts as a value, since the structure is unstable.", "The Born charges, as means over directions and each element's atoms, are 1.27 for K, 3.91 for Ta and −1.08 for Cl. A line's dipole needn't follow from the mean Born charges, since their principal values run from −1.83 to −0.70 for Cl. A flat surface's strongest phonon polariton, at which the permittivity is −1, lies at 321 cm⁻¹.", "An imaginary frequency means that in PBEsol+U the crystal would distort along that vibration. Moving the atoms along the vibration at 39i cm⁻¹ would lower the space group to I4/m, R-3 or C2/m, or further, depending on how its components are combined.", "The remaining notes are on the crystal's structure and ground state.", "Its volume ends 6% smaller than in the measured structure from which it began, which is beyond the usual error.", "Another structure of this formula, one built by analogy with a form of K₂NbCl₆, in space group P4/mnc, lies 6 meV per atom below the crystal.", "A distortion to a lower symmetry strains the crystal by up to 1.4% and shifts atoms by up to 0.01 Å, which is averaged out in the structure that is given."]}, "run_times": {"this_property": ["PBEsol+U single point, 5 runs (9 atoms, spin-polarised): from 4 s (3×3×3 k-mesh, light settings) to 14 s (6×6×6 k-mesh) on 4 vCPUs, summing to 38 s.", "PBEsol+U search for the lowest filling of the orbitals, 2 runs (9 atoms, 16 k-points, spin-polarised, light settings): 5 to 26 s each on 4 vCPUs (Intel Xeon).", "PBEsol+U relaxation (9 atoms, 108 k-points, spin-polarised, 7 steps): 21 s on 4 vCPUs (Intel Xeon).", "PBEsol+U relaxation (9 atoms, 196 k-points, spin-polarised, 2 steps): 8 s on 16 vCPUs (AMD EPYC).", "PBEsol+U single point with band energies (9 atoms, 196 k-points, bands at 66 k-points, spin-polarised): 9 s on 16 vCPUs (AMD EPYC).", "PBEsol+U single point with band energies, 2 runs (9 atoms, 196 k-points, spin-polarised): 12 s (bands at 11 k-points) and 14 s (bands at 22 k-points) on 4 vCPUs (AMD EPYC).", "PBEsol+U DFPT Γ-point phonons, permittivity and Born charges with their ground state (9 atoms, 98 k-points, 256-point k-mesh for the field's response in a reduced basis, 640-point k-mesh for the sum of the electric susceptibility, spin-polarised): 2.3 min on 16 vCPUs (AMD EPYC).", "Together these used 49 vCPU-minutes."]}}